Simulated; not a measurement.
{"formula": "Zr3N4", "space_group": "I-43d", "property": "point defect", "of": {"defect": "interstitial N"}, "method": {"name": "HSE06 supercell at one k-point, with the atoms held where r²SCAN left them after a search in PBEsol, and corrected for its size", "program": "VASP 6.6.1, with our DFT code for the band gap and the permittivities, and pydefect 0.10.1 for the correction", "known_error": "This sort of defect wasn't checked systematically, but donors' levels deeper than 0.1 eV were 0.3 eV from measured ones on average, and anion vacancies' 0.5 eV."}, "notes": ["The search stops at a charge of +3, though the defect has more electrons to lose. So a level may be missing where the Fermi level is low.", "Only the nearest neighbours are listed, so longer bonds may be left out.", "The remaining notes are on the crystal's structure and ground state.", "The measured crystal that matches it was made under high pressure, and may be only metastable at normal pressure.", "A real form can lie above another if it is made at high pressure or temperature. DFT can also misrank two forms, as r²SCAN puts rutile above anatase, and hcp Co above bcc."], "caution": "Some of these results are doubtful; see the notes after them.", "structure": {"cell": {"a": 6.776}, "sites": [["Zr", "12a", 0.375, 0, 0.25], ["N", "16c", 0.0647, 0.0647, 0.0647]], "relaxed_in": "r²SCAN", "starting_structure": "a measured one from the Crystallography Open Database"}, "values": {"host_band_gap_eV": 1.56, "stable_charges": null, "transition_levels": [{"charges": "+3/+1", "above_valence_band_eV": null, "below_conduction_band_eV": null}, {"charges": "+1/-1", "above_valence_band_eV": 0.67, "below_conduction_band_eV": 0.9}]}, "ground_state": {"method": "r²SCAN", "program": "our DFT code", "energy_above_hull_meV_per_atom": 61, "magnetic_order": "none"}, "notes_on_the_results": {"notes": ["Charges from +3 to −3 were calculated, in a supercell of 56 atoms whose images lie 9.6 Å apart. There, at one mean-value k-point, away from Γ, VASP relaxed 24 defect structures with PBEsol, and then, with r²SCAN, the best at each charge that the defect held. A relaxation stops, often at its first step in the second functional, once it is predicted to gain under 4 meV more in the first or 8 meV in the second, and that gain is counted. One that runs out of steps may have up to 50 meV left. The size correction (after Kumagai and Oba) uses a static permittivity of 44.", "VASP then ran HSE06 on five of the defect's structures and on the perfect cell, with the atoms held. Those are the states that were stable in r²SCAN or might become so, and the hybrid hasn't tested any other charge. The valence-band top is the perfect cell's highest level, moved by r²SCAN's step from its k-point to the true top, and the gap of 1.6 eV is HSE06's by our DFT code.", "The study in r²SCAN has these doubts. At a charge of +3, but for the move of the valence-band top to HSE06's, holes are bound hardly more deeply than in the perfect crystal, if at all, and may lie on the host. So that charge isn't counted. Whether a charge more positive than +1 is stable isn't known, since that turns on an energy that this method can't give. The hybrid ran only on its structures, so a level beside a charge of +3 isn't settled here either.", "As the Fermi level rises through the gap, the defect's charge seems to go from +3 to +1, then −1. (+3/+1) isn't settled, and came out 0.34 eV above the valence-band top and 1.22 eV below the conduction-band bottom. It takes more than one electron at once (negative U), and there the charge +2 lies 0.17 eV higher. (+1/−1) lies 0.67 eV above the valence-band top and 0.90 eV below the conduction-band bottom. It takes more than one electron at once, but there the charge 0 lies 0.08 eV higher, so near that a negative U isn't shown.", "Counting from the valence-band top, the study from r²SCAN's energies, in the same gap, has (+3/+1) at 0.42 eV; (+1/0) at 0.58 eV; (0/−1) at 0.66 eV. Not all of that study's levels are settled.", "At a charge of −1, it has 1 N at 1.38 Å. At a charge of +1, it has 2 N at 1.39 to 1.50 Å. At a charge of +3, it has 2 N at 1.34 Å.", "At a charge of +3, HSE06 leaves a force of 1.4 eV/Å, net of any in the perfect cell, on an atom, so that state might gain up to some tenths of an eV by relaxing.", "The remaining notes are on the crystal's structure and ground state.", "The crystal lies 61 meV per atom above another structure of this formula, one from the Materials Project in space group Pnma.", "At its size, the gap in r²SCAN is typically 20 to 40% too narrow, by our tests, and can be under half the real one."]}, "run_times": {"this_property": ["Our DFT code, r²SCAN single point (14 atoms, 4×4×4 k-mesh): 8 s on 4 vCPUs (AMD EPYC).", "Our DFT code, HSE06 single point with band energies (14 atoms, 5×5×5 k-mesh, bands at 1 k-point): 42 s on 16 vCPUs (AMD EPYC).", "Our DFT code, r²SCAN single point with band energies (14 atoms, 5×5×5 k-mesh, bands at 4 k-points): 7 s on 4 vCPUs (AMD EPYC).", "Our DFT code, r²SCAN DFPT Γ-point phonons, permittivity and Born charges with their ground state (14 atoms, 6×6×6 k-mesh, further k-points of its own for the field's response): 42 s on 16 vCPUs (AMD EPYC).", "pydefect, finite-size charge corrections, 32 runs: 2 to 3 s each on 4 vCPUs, summing to 73 s.", "Its runs, timed or not, include those on the perfect crystal, and the semilocal search for the defect's structures."]}}